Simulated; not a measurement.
{"formula": "SrLuCuS3", "space_group": "Cmcm", "property": "point defect", "of": {"defect": "interstitial H"}, "method": {"name": "HSE06 supercell at one k-point, with the atoms held where r²SCAN left them after a search in PBEsol, and corrected for its size", "program": "VASP 6.6.1, with our DFT code for the band gap and the permittivities, and pydefect 0.10.1 for the correction", "known_error": "Hydrogen's levels were 0.09 eV from measured ones on average in eight semiconductors."}, "notes": ["Charges from +1 to −1 were calculated, in a supercell of 60 atoms whose images lie 10.0 Å apart. There, at one mean-value k-point, away from Γ, VASP relaxed twelve defect structures with PBEsol, and then, with r²SCAN, the best at each charge that the defect held. A relaxation stops, often at its first step in the second functional, once it is predicted to gain under 4 meV more in the first or 8 meV in the second, and that gain is counted. One that runs out of steps may have up to 50 meV left. The size correction (after Kumagai and Oba) uses a static permittivity of 11.7 to 17.7 by axis.", "Only its likeliest places were calculated, so a lower one may have been missed. Only the nearest neighbours are listed, so longer bonds may be left out.", "The remaining notes are on the crystal's structure and ground state.", "r²SCAN puts Cu's and Ag's filled d levels too high, so such a compound's gap is typically 0.6 to 1.1 eV too narrow, and can close."], "values": {"host_band_gap_eV": 2.27, "stable_charges": [1, -1], "transition_levels": [{"charges": "+1/-1", "above_valence_band_eV": 1.7, "below_conduction_band_eV": 0.57}]}, "structure": {"cell": {"a": 3.889, "b": 12.977, "c": 10.01}, "sites": [["Sr", "4c", 0, 0.2518, 0.25], ["Lu", "4a", 0, 0, 0], ["Cu", "4c", 0, 0.5283, 0.25], ["S", "4c", 0, 0.9256, 0.25], ["S", "8f", 0, 0.3653, 0.5648]], "relaxed_in": "r²SCAN", "starting_structure": "a measured one from the Crystallography Open Database"}, "ground_state": {"method": "r²SCAN", "program": "our DFT code", "energy_above_hull_meV_per_atom": 0, "magnetic_order": "none"}, "notes_on_the_results": {"notes": ["VASP then ran HSE06 on three of the defect's structures and on the perfect cell, with the atoms held. Those are the states that were stable in r²SCAN or might become so, and the hybrid hasn't tested any other charge. The valence-band top is the perfect cell's highest level, moved by r²SCAN's step from its k-point to the true top, and the gap of 2.3 eV is HSE06's by our DFT code.", "As the Fermi level rises through the gap, the defect's charge goes from +1 to −1. (+1/−1) lies 1.70 eV above the valence-band top and 0.57 eV below the conduction-band bottom. It takes more than one electron at once (negative U), and there the charge 0 lies 0.45 eV higher.", "Counting from the valence-band top, the study from r²SCAN's energies, in the same gap, has (+1/−1) at 1.71 eV.", "At a charge of +1, it has 1 S at 1.37 Å. At a charge of −1, it has 1 Cu at 1.85 Å, 1 Lu at 1.99 Å and 1 Sr at 2.20 Å.", "The remaining notes are on the crystal's structure and ground state.", "An estimate puts this formula's other structure higher. It rests on a stored DFT result in our DFT code's r²SCAN+rVV10, shifted by a fit to the scale of our DFT code's r²SCAN. Only the shift depends on a structure that a learned potential relaxed."]}, "run_times": {"this_property": ["Our DFT code, r²SCAN single point (12 atoms, 48 k-points): 11 s on 4 vCPUs (Intel Xeon).", "Our DFT code, HSE06 single point (12 atoms, 48 k-points): 44 s on 16 vCPUs (AMD EPYC).", "Our DFT code, r²SCAN single point with band energies (12 atoms, 96 k-points, bands at 4 k-points): 18 s on 4 vCPUs (Intel Xeon).", "Our DFT code, r²SCAN DFPT Γ-point phonons, permittivity and Born charges with their ground state (12 atoms, 81 k-points, further k-points of its own for the field's response): 51 s on 16 vCPUs (AMD EPYC).", "pydefect, finite-size charge corrections, 14 runs: 2 to 3 s each on 4 vCPUs, summing to 33 s.", "Its runs, timed or not, include those on the perfect crystal, and the semilocal search for the defect's structures."]}}